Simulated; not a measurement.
{"formula": "GdNiGa4", "space_group": "Cmcm", "property": "Mössbauer parameters", "of": {"nucleus": "155Gd"}, "method": {"name": "r²SCAN", "program": "dft", "known_error": "In our tests its isomer shifts missed 17 measured ones by 0.02 mm/s on average, of a range of 0.7."}, "notes": ["The parameters are for atoms at rest. Velocities are for the γ ray of 86.5 keV. The coupling is eQVzz, for the ground level's tabulated quadrupole moment Q of +1270 mb (Stone, IAEA, INDC(NDS)-0833, 2021).", "The isomer shift is against a source in SmPd₃, from the density at the nucleus by a straight line that is fitted to the measured shifts of 17 sites. Thirteen of those sites are in closely related silicides, and none is in an oxide. In our tests on three metals, Vzz was 0.4 to 1.6 times the measured one.", "Spin–orbit coupling is left out, which can move the gradients at and beside Gd. In our tests it moved some heavy elements' by next to nothing, and Bi's in Bi₂Se₃ by over half.", "The gradients are those of the magnetic state, whose order, uneven filling of the orbitals or slight distortion can give a site a gradient or an asymmetry that the structure's symmetry forbids.", "The remaining notes are on the crystal's structure and ground state.", "r²SCAN can choose the wrong magnetic order in a metal."], "values": {"sites": {"Gd": {"isomer_shift_mm_per_s": 0.59, "quadrupole_coupling_mm_per_s": 3.78, "Vzz_1e21_V_per_m2": 8.6, "asymmetry": 0.1, "Vzz_axis": "along c"}}}, "structure": {"cell": {"a": 4.086, "b": 15.305, "c": 6.517}, "sites": [["Gd", "4c", 0, 0.383, 0.25], ["Ni", "4c", 0, 0.7237, 0.25], ["Ga", "4a", 0, 0, 0], ["Ga", "4c", 0, 0.5728, 0.25], ["Ga", "8f", 0, 0.1876, 0.0522]], "relaxed_in": "r²SCAN", "starting_structure": "a calculated one from the Open Quantum Materials Database"}, "ground_state": {"method": "r²SCAN", "program": "dft", "energy_above_hull_meV_per_atom": 11, "magnetic_order": "antiferromagnetic"}, "notes_on_the_results": {"notes": ["No hyperfine field is given, since in our tests at Eu and Gd its contact part was 3 to 8 times the whole measured field."]}, "run_times": {"this_property": ["r²SCAN single point with electric field gradients, 2 runs (24 atoms, spin-polarised): 89 s (240 k-points) and 2.1 min (462 k-points) on 16 vCPUs (AMD EPYC)."]}}